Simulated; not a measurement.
{"formula": "Hf2ON2", "space_group": "P1", "property": "electric field gradients and quadrupole couplings", "method": {"name": "r²SCAN", "program": "dft", "known_error": "In our tests on 74 crystals, 83 quadrupole couplings of various elements lay typically 10% from the measured ones, and within 25% four times in five, though small ones can be far off."}, "notes": ["The gradients are for atoms at rest. Vzz is the tensor's principal value of largest size. A coupling is the size of eQVzz/h, for the isotope's tabulated quadrupole moment Q (Stone, IAEA, INDC(NDS)-0833, 2021). A site's number counts its element's sites in the structure's order.", "Spin–orbit coupling is left out, which can move the gradients at and beside Hf. In our tests it moved some heavy elements' by next to nothing, and Bi's in Bi₂Se₃ by over half.", "The remaining notes are on the crystal's structure and ground state.", "The gap in r²SCAN is typically 20 to 30% too narrow, by our tests."], "caution": "Some of these results are doubtful; see the notes after them.", "values": {"sites": {"Hf1": {"Vzz_1e21_V_per_m2": -20.8, "asymmetry": 0.84, "isotope": "177Hf", "quadrupole_coupling_size_MHz": 1692, "highest_NQR_line_MHz": 335}, "Hf2": {"Vzz_1e21_V_per_m2": 19.1, "asymmetry": 0.91, "isotope": "177Hf", "quadrupole_coupling_size_MHz": 1556, "highest_NQR_line_MHz": 303}, "Hf3": {"Vzz_1e21_V_per_m2": -17.5, "asymmetry": 0.4, "isotope": "177Hf", "quadrupole_coupling_size_MHz": 1430, "highest_NQR_line_MHz": 301}, "Hf4": {"Vzz_1e21_V_per_m2": -19.3, "asymmetry": 0.49, "isotope": "177Hf", "quadrupole_coupling_size_MHz": 1575, "highest_NQR_line_MHz": 329}, "Hf5": {"Vzz_1e21_V_per_m2": 29.8, "asymmetry": 0.33, "isotope": "177Hf", "quadrupole_coupling_size_MHz": 2426, "highest_NQR_line_MHz": 514}, "Hf6": {"Vzz_1e21_V_per_m2": 31.9, "asymmetry": 0.39, "isotope": "177Hf", "quadrupole_coupling_size_MHz": 2601, "highest_NQR_line_MHz": 549}, "Hf7": {"Vzz_1e21_V_per_m2": -22.0, "asymmetry": 0.71, "isotope": "177Hf", "quadrupole_coupling_size_MHz": 1790, "highest_NQR_line_MHz": 363}, "Hf8": {"Vzz_1e21_V_per_m2": -30.2, "asymmetry": 0.63, "isotope": "177Hf", "quadrupole_coupling_size_MHz": 2463, "highest_NQR_line_MHz": 506}, "Hf9": {"Vzz_1e21_V_per_m2": -20.6, "asymmetry": 0.89, "isotope": "177Hf", "quadrupole_coupling_size_MHz": 1679, "highest_NQR_line_MHz": 329}, "Hf10": {"Vzz_1e21_V_per_m2": -11.7, "asymmetry": 0.75, "isotope": "177Hf", "quadrupole_coupling_size_MHz": 957, "highest_NQR_line_MHz": 193}, "Hf11": {"Vzz_1e21_V_per_m2": -23.8, "asymmetry": 0.65, "isotope": "177Hf", "quadrupole_coupling_size_MHz": 1941, "highest_NQR_line_MHz": 398}, "Hf12": {"Vzz_1e21_V_per_m2": -27.5, "asymmetry": 0.47, "isotope": "177Hf", "quadrupole_coupling_size_MHz": 2239, "highest_NQR_line_MHz": 469}, "Hf13": {"Vzz_1e21_V_per_m2": 34.8, "asymmetry": 0.56, "isotope": "177Hf", "quadrupole_coupling_size_MHz": 2835, "highest_NQR_line_MHz": 587}, "Hf14": {"Vzz_1e21_V_per_m2": 28.4, "asymmetry": 0.65, "isotope": "177Hf", "quadrupole_coupling_size_MHz": 2318, "highest_NQR_line_MHz": 475}, "Hf15": {"Vzz_1e21_V_per_m2": -26.7, "asymmetry": 0.77, "isotope": "177Hf", "quadrupole_coupling_size_MHz": 2179, "highest_NQR_line_MHz": 437}, "Hf16": {"Vzz_1e21_V_per_m2": 33.4, "asymmetry": 0.62, "isotope": "177Hf", "quadrupole_coupling_size_MHz": 2719, "highest_NQR_line_MHz": 559}, "O1": {"Vzz_1e21_V_per_m2": -1.85, "asymmetry": 0.81, "isotope": "17O", "quadrupole_coupling_size_MHz": 1.14, "highest_NQR_line_MHz": 0.312}, "O2": {"Vzz_1e21_V_per_m2": 2.14, "asymmetry": 0.78, "isotope": "17O", "quadrupole_coupling_size_MHz": 1.33, "highest_NQR_line_MHz": 0.363}, "O3": {"Vzz_1e21_V_per_m2": 1.79, "asymmetry": 0.95, "isotope": "17O", "quadrupole_coupling_size_MHz": 1.11, "highest_NQR_line_MHz": 0.296}, "O4": {"Vzz_1e21_V_per_m2": 1.9, "asymmetry": 0.8, "isotope": "17O", "quadrupole_coupling_size_MHz": 1.18, "highest_NQR_line_MHz": 0.322}, "O5": {"Vzz_1e21_V_per_m2": 2.23, "asymmetry": 0.74, "isotope": "17O", "quadrupole_coupling_size_MHz": 1.38, "highest_NQR_line_MHz": 0.381}, "O6": {"Vzz_1e21_V_per_m2": -2.06, "asymmetry": 0.85, "isotope": "17O", "quadrupole_coupling_size_MHz": 1.27, "highest_NQR_line_MHz": 0.345}, "O7": {"Vzz_1e21_V_per_m2": -2.18, "asymmetry": 0.83, "isotope": "17O", "quadrupole_coupling_size_MHz": 1.35, "highest_NQR_line_MHz": 0.367}, "O8": {"Vzz_1e21_V_per_m2": -1.79, "asymmetry": 0.72, "isotope": "17O", "quadrupole_coupling_size_MHz": 1.11, "highest_NQR_line_MHz": 0.307}, "N1": {"Vzz_1e21_V_per_m2": 1.42, "asymmetry": 0.95, "Vzz_axis": "at 30° to its shortest bond (to Hf)", "isotope": "14N", "quadrupole_coupling_size_MHz": 0.704, "highest_NQR_line_MHz": 0.695}, "N2": {"Vzz_1e21_V_per_m2": 1.28, "asymmetry": 0.63, "Vzz_axis": "at 79° to its shortest bond (to Hf)", "isotope": "14N", "quadrupole_coupling_size_MHz": 0.631, "highest_NQR_line_MHz": 0.573}, "N3": {"Vzz_1e21_V_per_m2": 1.75, "asymmetry": 0.32, "Vzz_axis": "at 76° to its shortest bond (to Hf)", "isotope": "14N", "quadrupole_coupling_size_MHz": 0.863, "highest_NQR_line_MHz": 0.717}, "N4": {"Vzz_1e21_V_per_m2": 1.36, "asymmetry": 0.62, "Vzz_axis": "at 65° to its shortest bond (to Hf)", "isotope": "14N", "quadrupole_coupling_size_MHz": 0.672, "highest_NQR_line_MHz": 0.608}, "N5": {"Vzz_1e21_V_per_m2": 1.57, "asymmetry": 0.52, "Vzz_axis": "at 76° to its shortest bond (to Hf)", "isotope": "14N", "quadrupole_coupling_size_MHz": 0.776, "highest_NQR_line_MHz": 0.683}, "N6": {"Vzz_1e21_V_per_m2": 1.51, "asymmetry": 0.64, "Vzz_axis": "at 76° to its shortest bond (to Hf)", "isotope": "14N", "quadrupole_coupling_size_MHz": 0.748, "highest_NQR_line_MHz": 0.68}, "N7": {"Vzz_1e21_V_per_m2": 1.25, "asymmetry": 0.48, "Vzz_axis": "at 35° to its shortest bond (to Hf)", "isotope": "14N", "quadrupole_coupling_size_MHz": 0.616, "highest_NQR_line_MHz": 0.536}, "N8": {"Vzz_1e21_V_per_m2": 1.15, "asymmetry": 0.72, "Vzz_axis": "at 78° to its shortest bond (to Hf)", "isotope": "14N", "quadrupole_coupling_size_MHz": 0.568, "highest_NQR_line_MHz": 0.529}, "N9": {"Vzz_1e21_V_per_m2": 1.19, "asymmetry": 0.27, "Vzz_axis": "at 75° to its shortest bond (to Hf)", "isotope": "14N", "quadrupole_coupling_size_MHz": 0.587, "highest_NQR_line_MHz": 0.48}, "N10": {"Vzz_1e21_V_per_m2": -1.28, "asymmetry": 0.51, "Vzz_axis": "at 35° to its shortest bond (to Hf)", "isotope": "14N", "quadrupole_coupling_size_MHz": 0.635, "highest_NQR_line_MHz": 0.557}, "N11": {"Vzz_1e21_V_per_m2": 1.6, "asymmetry": 0.65, "Vzz_axis": "at 77° to its shortest bond (to Hf)", "isotope": "14N", "quadrupole_coupling_size_MHz": 0.79, "highest_NQR_line_MHz": 0.72}, "N12": {"Vzz_1e21_V_per_m2": -1.32, "asymmetry": 0.57, "Vzz_axis": "at 38° to its shortest bond (to Hf)", "isotope": "14N", "quadrupole_coupling_size_MHz": 0.654, "highest_NQR_line_MHz": 0.583}, "N13": {"Vzz_1e21_V_per_m2": 1.2, "asymmetry": 0.38, "Vzz_axis": "at 63° to its shortest bond (to Hf)", "isotope": "14N", "quadrupole_coupling_size_MHz": 0.592, "highest_NQR_line_MHz": 0.501}, "N14": {"Vzz_1e21_V_per_m2": 1.53, "asymmetry": 0.85, "Vzz_axis": "at 58° to its shortest bond (to Hf)", "isotope": "14N", "quadrupole_coupling_size_MHz": 0.756, "highest_NQR_line_MHz": 0.728}, "N15": {"Vzz_1e21_V_per_m2": 1.4, "asymmetry": 0.71, "Vzz_axis": "at 64° to its shortest bond (to Hf)", "isotope": "14N", "quadrupole_coupling_size_MHz": 0.691, "highest_NQR_line_MHz": 0.641}, "N16": {"Vzz_1e21_V_per_m2": 1.25, "asymmetry": 0.7, "Vzz_axis": "at 73° to its shortest bond (to Hf)", "isotope": "14N", "quadrupole_coupling_size_MHz": 0.619, "highest_NQR_line_MHz": 0.572}}}, "structure": {"cell": {"a": 8.673, "b": 8.708, "c": 8.71, "alpha": 109.6, "beta": 109.46, "gamma": 109.2}, "sites": [["Hf", "1a", 0, 0, 0], ["Hf", "1a", 0.0068, 0.5043, 0.5027], ["Hf", "1a", 0.0368, 0.2858, 0.8139], ["Hf", "1a", 0.2152, 0.2423, 0.5359], ["Hf", "1a", 0.2419, 0.0329, 0.784], ["Hf", "1a", 0.2598, 0.5446, 0.2826], ["Hf", "1a", 0.2914, 0.8208, 0.0361], ["Hf", "1a", 0.4685, 0.7854, 0.7488], ["Hf", "1a", 0.4956, 0.5599, 0.0694], ["Hf", "1a", 0.5054, 0.0646, 0.5667], ["Hf", "1a", 0.5303, 0.2754, 0.3072], ["Hf", "1a", 0.7154, 0.7513, 0.544], ["Hf", "1a", 0.7503, 0.5306, 0.7938], ["Hf", "1a", 0.7612, 0.0525, 0.2943], ["Hf", "1a", 0.792, 0.3327, 0.0437], ["Hf", "1a", 0.9706, 0.7905, 0.2568], ["O", "1a", 0.017, 0.2624, 0.0614], ["O", "1a", 0.0248, 0.759, 0.0216], ["O", "1a", 0.2694, 0.4986, 0.5251], ["O", "1a", 0.4833, 0.3176, 0.5495], ["O", "1a", 0.5286, 0.7973, 0.0167], ["O", "1a", 0.5308, 0.0656, 0.8378], ["O", "1a", 0.7667, 0.8102, 0.3333], ["O", "1a", 0.8009, 0.5447, 0.5623], ["N", "1a", 0.0288, 0.5795, 0.2989], ["N", "1a", 0.211, 0.7597, 0.7527], ["N", "1a", 0.225, 0.992, 0.5149], ["N", "1a", 0.2389, 0.5711, 0.0483], ["N", "1a", 0.2805, 0.0772, 0.0582], ["N", "1a", 0.3028, 0.3075, 0.8218], ["N", "1a", 0.4852, 0.4928, 0.277], ["N", "1a", 0.4897, 0.8061, 0.5176], ["N", "1a", 0.5157, 0.0233, 0.3219], ["N", "1a", 0.7118, 0.5303, 0.0165], ["N", "1a", 0.7169, 0.7677, 0.7979], ["N", "1a", 0.7355, 0.2599, 0.2355], ["N", "1a", 0.7836, 0.2949, 0.7759], ["N", "1a", 0.9761, 0.0003, 0.7353], ["N", "1a", 0.9841, 0.2773, 0.5577], ["N", "1a", 0.99, 0.0439, 0.2493]], "relaxed_in": "r²SCAN", "starting_structure": "a calculated one from the Materials Project"}, "ground_state": {"method": "r²SCAN", "program": "dft", "energy_above_hull_meV_per_atom": 2, "magnetic_order": "none"}, "notes_on_the_results": {"notes": ["By Löwdin's projections, N11's p orbital along the axis of Vzz holds 1.42 electrons, and the two across it 1.46 each on average; N3's p orbital along the axis of Vzz holds 1.41 electrons, and the two across it 1.45 each on average; N5's p orbital along the axis of Vzz holds 1.41 electrons, and the two across it 1.45 each on average. These counts move charge from anions to cations, so they compare only between sites with like neighbours, and to about 0.03 electron. In our tests an imbalance of under 0.2 electron followed the gradient poorly.", "Where the asymmetry is near 1, Vzz's sign and axis say little."]}, "run_times": {"this_property": ["r²SCAN single point with electric field gradients (40 atoms, 96 k-points): 85 s on 16 vCPUs (AMD EPYC).", "r²SCAN single point (40 atoms, 96 k-points): 2.2 min on 16 vCPUs (AMD EPYC).", "Together these used 58 vCPU-minutes."]}}